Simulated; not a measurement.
{"step": "cyclo[C(CC)CCHCHCH]* → cyclo[CCCHCHCH]* + C2*", "face": "IrAl(110)", "about": "Part of a network of reactions for the thermal atomic layer deposition of IrAl on itself. The slab was cut from the crystal at rev-vdW-DF2's lattice (a = 3.006 Å), and is 6.5 Å thick, with its lowest 50% of atoms held and Al and Ir outermost. In rev-vdW-DF2 it had the lowest surface energy, by only 1 to 3%, of 8 endings of 5 low-index faces that aren't polar, each in its smallest cell, at chemical potentials midway between those of the film's equilibria with its two neighbouring solids. In rev-vdW-DF2's tests of this slab with Cl, CO and an adatom, a finer k-mesh than the energies' moved an energy of adsorption by up to 0.04 eV (2.2%), a wider cell (where the site was the same) by 0.02 eV (1.0%), and more held layers by 0.08 eV (4.1%), where the percentages are of those energies' mean size.", "method": "Plane-wave PAW DFT in our DFT code. rev-vdW-DF2 made the structures and vibrations, from starts that learned potentials proposed, and r²SCAN+rVV10, optB88-vdW and RPBE are single points on those structures. optB88-vdW is close kin to rev-vdW-DF2, so their agreement shows little, and RPBE has no dispersion, so it binds large fragments too weakly. A star marks what is adsorbed. Each fragment is alone in its cell on a clean face, where a film that grows is crowded and rough. Energies are electronic, with no zero-point energy unless they say so. The slab is Al32Ir32, with its lowest 32 atoms held, in a cell of 1.02 nm² by 25 Å, with a dipole correction. Its k-mesh is 2×2 shifted for structures and 3×3 for energies, which are extrapolated from a Gaussian smearing of 0.2 eV. Each energy had a search for lower electronic states. rev-vdW-DF2's also tested for a magnet, and the other methods have spin only where it found one. Wavenumbers are with the slab held still, so by the reduced mass the stretch of a bond to one of its atoms is too low, by up to about half where that atom is much the lighter. Reactants and products are each at their lowest found, and apart, from runs that aren't among those timed here. Atoms count as bonded within 1.22 times the sum of their covalent radii plus 0.1 Å, and hollows of different stacking aren't told apart.", "search": "The learned potential PET-MAD began 18 scans and 40 guesses with the bonds half made, and refined the lowest, which it also tried at 24 other places. Another learned potential climbed from 32 copies of the lowest tops. DFT tried 1 of the lowest paths, and a lower one may exist. Moves between sites and conformers are taken to be faster than the step. One calculator jumped between all these structures, which is the likely cause of any warning on its trajectory's energy.", "known_errors": ["Against 15 barriers of small molecules on Ru, Rh, Ir and NiAl, derived from measurements (three are those of functionals that match molecular beams, one of them RPBE), the mean absolute error was 0.41 eV (46% of the mean size) in rev-vdW-DF2, 0.50 (55%) in r²SCAN+rVV10, 0.35 (39%) in optB88-vdW and 0.16 (18%) in RPBE. On average rev-vdW-DF2 put the 7 from the gas 0.56 eV (77%) too low, the 5 splittings on the surface 0.29 eV (31%) too low and the 3 recombinations 0.28 eV (22%) too high. In rev-vdW-DF2, 29 differences between them of over 0.2 eV (0.87 on average) were 58% off, and 86% had the right sign. So rev-vdW-DF2 missed our pass mark (0.2 eV and 25%, with differences under 50% off and 85% right in sign). RPBE met it. Trends between faces are barely tested. No measured case had a halogen, a precursor or a large ligand, or was on Mo or a silicide.", "A random 162 steps were searched again on PET-MAD alone, about three times as hard and from another seed. In rev-vdW-DF2 its top was over 0.1 eV lower (about 14% of a typical barrier) in 24, and that much higher in 11. Only 10 of the lower ones were converged saddles that lead to the products, and those were at most 0.5 eV lower.", "As a test of the program alone, VASP made r²SCAN+rVV10 single points on the same structures for 1099 steps of smaller fragments without spin. Its barriers differed from our DFT code's by a mean 0.004 eV (0.6% of their mean size), and by at most 0.03."], "outcome": "The top is a saddle that was converged on DFT's forces, with a negative curvature along its mode. DFT relaxations from its two sides gave the structures before and after it. Those could stop at 0.05 eV/Å, so either may be a shelf and no true minimum.", "top_above_the_reactants_eV": {"rev-vdW-DF2": 1.66, "r²SCAN+rVV10": 1.75, "optB88-vdW": 1.62, "RPBE": 1.66, "range": "0.13 eV, 8% of their mean size (0.13 eV without RPBE)"}, "reaction_energy_eV": {"rev-vdW-DF2": 0.31, "r²SCAN+rVV10": 0.23, "optB88-vdW": 0.22, "RPBE": 0.25, "range": "0.09 eV, 36% of their mean size (0.09 eV without RPBE)", "signs": "agree"}, "rates": {"about": "By transition-state theory, at kT/h over the highest in free energy of the top and the two sides, with no tunnelling, diffusion or count of equivalent paths. Where two fragments meet, a constant is per site, and is to be multiplied by both coverages. The adsorbate's atoms vibrate harmonically on a rigid slab, with imaginary modes and those under 50 cm⁻¹ raised to that, which understates the entropy of what is loosely bound.", "°C": [200, 300, 400], "forward": {"rev-vdW-DF2_zero_point_change_to_the_top_eV": -0.06, "rev-vdW-DF2_prefactor_over_the_top_at_300_°C_per_s": "1.1e+13", "log10_rate_constant_per_s": {"rev-vdW-DF2": [-4.1, -1.0, 1.1], "r²SCAN+rVV10": [-5.0, -1.8, 0.5], "optB88-vdW": [-3.6, -0.6, 1.4], "RPBE": [-4.0, -1.0, 1.1], "range": [1.4, 1.2, 0.9], "range_without_RPBE": [1.4, 1.2, 0.9]}}, "backward": {"rev-vdW-DF2_zero_point_change_to_the_top_eV": -0.03, "rev-vdW-DF2_prefactor_over_the_top_at_300_°C_per_s": "4.4e+12", "log10_rate_constant_per_s": {"rev-vdW-DF2": [-1.5, 1.0, 2.8], "r²SCAN+rVV10": [-3.2, -0.4, 1.5], "optB88-vdW": [-1.9, 0.7, 2.5], "RPBE": [-2.1, 0.5, 2.3], "range": [1.7, 1.4, 1.3], "range_without_RPBE": [1.7, 1.4, 1.3]}}}, "in_rev-vdW-DF2": {"apart": {"cyclo[C(CC)CCHCHCH]*": "C to 1 Al and 2 Ir; C to 1 Al and 1 Ir (×2); C to 1 Al; C to 1 Ir", "cyclo[CCCHCHCH]*": "C to 2 Al and 1 Ir (×2)", "C2*": "C to 2 Al and 1 Ir (×2)"}, "along_the_path": {"before": {"eV_against_the_top_on_the_structures_mesh": -0.55, "parting_C2–C3_Å": 1.5, "bonded": "C to 2 Al and 1 Ir (×2); C to 1 Al and 1 Ir (×2)"}, "top": {"eV_against_the_top_on_the_structures_mesh": 0.0, "parting_C2–C3_Å": 1.95, "bonded": "C to 2 Al and 1 Ir (×2); C to 1 Al and 1 Ir (×2)"}, "after": {"eV_against_the_top_on_the_structures_mesh": -1.34, "parting_C2–C3_Å": 3.24, "bonded": "C to 2 Al and 1 Ir (×4)"}}, "at_the_top": {"bonds_to_the_slab_Å": {"C1–Ir(s)": [1.98], "C1–Al(s)": [2.15, 2.16], "C2–Al(s)": [2.05], "C2–Ir(s)": [2.11], "C3–Al(s)": [2.13], "C3–Ir(s)": [2.16], "C4–Al(s)": [2.12, 2.38], "C4–Ir(s)": [2.18]}, "own_bonds_Å": {"C1–C2": 1.34, "C3–C4": 1.54, "C4–C5": 1.41, "C5–C7": 1.43, "C3–C9": 1.45, "C7–C9": 1.38}, "bader_charge_e": -2.19, "bader_charges_e": {"C1": -0.8, "C2": -0.46, "C3": -0.39, "C4": -0.66, "C5": -0.01, "C7": -0.02, "C9": 0.0}, "work_function_eV": {"clean": 5.22, "with_it": 4.73}, "d_band_centre_of_the_bonded_atoms_when_clean_eV": -1.69, "largest_move_of_a_slab_atom_Å": 0.38, "wavenumbers_cm-1": "439i 86 143 219 243 296 310 334 446 514 536 549 602 730 764 810 844 881 900 1035 1078 1114 1187 1293 1356 1359 1458 3107 3126 3144", "structure_Å": "C1 0.00 0.00 1.06; C2 -0.76 1.09 1.21; C3 0.26 2.74 1.40; C4 1.79 2.53 1.37; C5 2.21 2.81 2.68; H6 3.25 2.82 2.99; C7 1.10 3.13 3.52; H8 1.17 3.38 4.58; C9 -0.06 3.08 2.78; H10 -1.08 3.25 3.12; Al(s) 0.48 1.54 -0.36; Al(s) -1.56 -1.04 -0.01; Ir(s) 1.23 -0.98 -0.15; Ir(s) -2.28 1.60 -0.16; Ir(s) -0.59 3.94 -0.18; Al(s) 2.13 4.14 0.02; Ir(s) 3.00 1.60 -0.20"}}, "run_times": ["a search for a fragment's poses with the learned potential PET-MAD (74 atoms): 861 s on 16 vCPUs (Intel Xeon).", "a search for a step's saddles with the learned potential PET-MAD (74 atoms): 457 s on 16 vCPUs (AMD EPYC).", "rev-vdW-DF2 search for a saddle and its ends in our DFT code, with the learned potential PET-MAD choosing the steps (74 atoms): 658 s on 16 vCPUs (Intel Xeon).", "rev-vdW-DF2 relaxation of a slab in our DFT code (64 atoms): 18 s on 16 vCPUs (AMD EPYC).", "rev-vdW-DF2 single point on a slab in our DFT code, with a search for lower electronic states, 3 runs (64 to 74 atoms): 13 to 242 s each on 16 vCPUs (AMD EPYC).", "r²SCAN+rVV10 single point on a slab in our DFT code, with a search for lower electronic states, 2 runs (64 to 74 atoms): 79 s each on 16 vCPUs (AMD EPYC).", "optB88-vdW single point on a slab in our DFT code, with a search for lower electronic states, 2 runs (64 to 74 atoms): 30 to 82 s each on 16 vCPUs (AMD EPYC, Intel Xeon).", "RPBE single point on a slab in our DFT code, with a search for lower electronic states, 2 runs (64 to 74 atoms): 19 to 40 s each on 16 vCPUs (AMD EPYC, Intel Xeon).", "searches for saddles and their ends with a learned potential, and not DFT (74 atoms): 18 s on one shared H100.", "rev-vdW-DF2 force constants of an adsorbate by finite differences in our DFT code, 2 runs (74 atoms): 771 to 1,329 s each on 16 vCPUs (Intel Xeon)."]}